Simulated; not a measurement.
{"formula": "BaIrZn3", "space_group": "Imma", "property": "plasma frequency and Fermi velocity", "method": {"name": "r²SCAN", "program": "The DFT code and BoltzTraP2 26.3.1", "known_error": "In our tests on 28 metals, its plasma frequencies missed the measured ones by 13% in the median and were mostly too high, most of all in the magnets Fe and FeSn, at 1.7 and 2.6 times the measured."}, "notes": ["BoltzTraP2 interpolated the bands from 428 irreducible k-points. The sums over the Fermi surface are at 300 K, without spin–orbit coupling. The plasma frequency is Drude's, unscreened. All electrons are taken to have one mean free path λ, which isn't calculated. Correlations that make electrons heavier are left out."], "values": {"plasma_frequency_eV": 3.42, "rms_fermi_velocity_1e5_m_per_s": 5.27, "resistivity_times_mean_free_path_1e-16_ohm_m2": 24.0, "lowest_plasma_frequency_eV": 2.99, "highest_plasma_frequency_eV": 4.01, "resistivity_times_mean_free_path_along_best_axis_1e-16_ohm_m2": 17.5, "resistivity_times_mean_free_path_along_worst_axis_1e-16_ohm_m2": 31.8}, "structure": {"cell": {"a": 6.695, "b": 9.573, "c": 7.018}, "sites": [["Ba", "4e", 0, 0.25, 0.4223], ["Ir", "4a", 0, 0, 0], ["Zn", "4e", 0, 0.25, 0.9327], ["Zn", "8g", 0.25, 0.5375, 0.25]], "relaxed_in": "r²SCAN", "starting_structure": "a calculated one from the Open Quantum Materials Database"}, "ground_state": {"method": "r²SCAN", "program": "dft", "energy_above_hull_meV_per_atom": 0, "magnetic_order": "none"}, "notes_on_the_results": {"notes": ["The plasma frequency is 4.01 eV along b, 3.18 along c and 2.99 along a, with a root mean square of 3.42. On their own k-mesh, these sums have 0.36 states per eV and atom at the Fermi level.", "The resistivity times λ is 17.5 × 10⁻¹⁶ Ω m² along b, 27.5 along c and 31.8 along a, with a harmonic mean of 24.0."]}, "run_times": {"this_property": ["r²SCAN single point with band energies, 5 runs (10 atoms, 192 k-points): from 12 s (bands at 64 k-points) to 29 s (bands at 428 k-points) on 16 vCPUs (AMD EPYC), summing to 1.7 min.", "BoltzTraP2, band interpolation and Boltzmann transport, 3 runs (10 atoms, 4 bands): from 3 s (64 irreducible k-points) to 6 s (428 irreducible k-points) on 4 vCPUs (Intel Xeon), summing to 12 s.", "Together these used 28 vCPU-minutes."]}}